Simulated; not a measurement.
{"formula": "WCrCoIr", "space_group": "Pmmm", "property": "Bader charges", "method": {"name": "r²SCAN, with Bader's analysis of the density", "program": "our DFT code", "known_error": "In our tests on over 100 crystals, our DFT code's and VASP's mean charges of an element differed by 0.01 e in the median, and by about 0.3 e at most, in perchlorates, where our DFT code's match a calculation with all the electrons."}, "notes": ["A Bader charge is not an oxidation state: in a salt it's usually smaller, and in an alloy it also counts how the atoms share the space.", "Our own script averages the atoms' charges, and gives any maximum of the density on a bond between two like atoms of a non-metal or metalloid to those atoms.", "Electrons between the atoms, as in an electride, count as an atom's unless the density has a maximum there.", "The values leave out spin–orbit coupling.", "The remaining notes are on the crystal's structure and ground state.", "r²SCAN puts the magnetic metals Cr, Fe and Co too low in energy beside many of their compounds, so one that has been made can seem unstable, most of all where that element is among its competing phases.", "r²SCAN can give a metal moments that are too large, or that the real one lacks, and can choose the wrong order."], "caution": "The crystal's structure or ground state is in some doubt; see the notes after the results.", "values": {"mean_charges_e": {"W": 0.65, "Cr": 0.76, "Co": -0.16, "Ir": -1.24}, "mean_basin_volumes_Å3": {"W": 14.0, "Cr": 9.6, "Co": 11.2, "Ir": 17.8}}, "structure": {"cell": {"a": 3.697, "b": 3.78, "c": 3.765}, "sites": [["W", "1a", 0, 0, 0], ["Cr", "1d", 0.5, 0, 0.5], ["Co", "1f", 0.5, 0.5, 0], ["Ir", "1g", 0, 0.5, 0.5]], "relaxed_in": "r²SCAN", "starting_structure": "a calculated one from the Alexandria database"}, "ground_state": {"method": "r²SCAN", "program": "our DFT code", "energy_above_hull_meV_per_atom": 143, "magnetic_order": "ferrimagnetic", "kind_of_order_is_decided_in_this_method": false}, "notes_on_the_results": {"notes": ["The remaining notes are on the crystal's structure and ground state.", "The magnetic order is undecided, since the lowest states are too close to rank with confidence."]}, "run_times": {"this_property": ["Our DFT code, r²SCAN single point with Bader charges (4 atoms, 4,050 k-points, spin-polarised): 62 s on 16 vCPUs (AMD EPYC)."]}}